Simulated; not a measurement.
{"formula": "Gd8Sn3O8", "space_group": "C2/m", "property": "electric field gradients and quadrupole couplings", "method": {"name": "r²SCAN", "program": "dft", "known_error": "In our tests on 74 crystals, none a known magnet or with a U, 83 quadrupole couplings lay typically 10% from the measured ones, but small ones can be far off, and in four salts with nearly degenerate d orbitals Fe's Mössbauer splittings were mostly 1.6 to 3 times too large."}, "notes": ["The gradients are for atoms at rest. Vzz is the tensor's principal value of largest size. A coupling is the size of eQVzz/h, for the isotope's tabulated quadrupole moment Q (Stone, IAEA, INDC(NDS)-0833, 2021). A site's number counts its element's sites in the structure's order.", "Spin–orbit coupling is left out, which can move the gradients at and beside Gd and Sn. In our tests it moved some heavy elements' by next to nothing, and Bi's in Bi₂Se₃ by over half.", "The gradient at Gd1, Gd2, Gd3 and Gd4 is less sure than the known error says: in our tests on three metals, Gd's was 0.4 to 1.6 times the measured one.", "The gradients are those of the magnetic state, whose order, uneven filling of the orbitals or slight distortion can give a site a gradient or an asymmetry that the structure's symmetry forbids. Where it makes a site's atoms differ, the largest is given. An NQR line leaves out the hyperfine field of that order, which would split it.", "The remaining notes are on the crystal's structure and ground state.", "Without a U, r²SCAN can turn an insulating oxide or halide with moments into a metal.", "r²SCAN can choose the wrong magnetic order in a metal."], "caution": "Some of these results are doubtful; see the notes after them.", "structure": {"cell": {"a": 14.07, "b": 3.809, "c": 15, "beta": 111.19}, "sites": [["Gd", "4i", 0.1214, 0, 0.6476], ["Gd", "4i", 0.2814, 0, 0.9137], ["Gd", "4i", 0.3556, 0, 0.5762], ["Gd", "4i", 0.4484, 0, 0.1781], ["Sn", "2a", 0, 0, 0], ["Sn", "4i", 0.162, 0, 0.2499], ["O", "4i", 0.1212, 0, 0.794], ["O", "4i", 0.1684, 0, 0.5119], ["O", "4i", 0.2946, 0, 0.0676], ["O", "4i", 0.471, 0, 0.3673]], "relaxed_in": "r²SCAN", "starting_structure": "a guess, made by putting other elements into another crystal's structure, and relaxing or resizing it with learned potentials"}, "values": {"sites": {"Gd1": {"Vzz_1e21_V_per_m2": 25.2, "asymmetry": 0.84, "isotope": "155Gd", "quadrupole_coupling_size_MHz": 773, "highest_NQR_line_MHz": 429}, "Gd2": {"Vzz_1e21_V_per_m2": 7.09, "asymmetry": 0.46, "isotope": "155Gd", "quadrupole_coupling_size_MHz": 218, "highest_NQR_line_MHz": 113}, "Gd3": {"Vzz_1e21_V_per_m2": 17.2, "asymmetry": 0.08, "isotope": "155Gd", "quadrupole_coupling_size_MHz": 527, "highest_NQR_line_MHz": 264}, "Gd4": {"Vzz_1e21_V_per_m2": 21.2, "asymmetry": 0.05, "isotope": "155Gd", "quadrupole_coupling_size_MHz": 652, "highest_NQR_line_MHz": 326}, "Sn1": {"Vzz_1e21_V_per_m2": -41.0, "asymmetry": 0.59}, "Sn2": {"Vzz_1e21_V_per_m2": -21.7, "asymmetry": 0.85}, "O1": {"Vzz_1e21_V_per_m2": -1.05, "asymmetry": 0.77, "Vzz_axis": "at 28° to its shortest bond (to Gd)", "isotope": "17O", "quadrupole_coupling_size_MHz": 0.649, "highest_NQR_line_MHz": 0.178}, "O2": {"Vzz_1e21_V_per_m2": 0.78, "asymmetry": 0.04, "Vzz_axis": "towards a neighbouring Gd", "isotope": "17O", "quadrupole_coupling_size_MHz": 0.483, "highest_NQR_line_MHz": 0.145}, "O3": {"Vzz_1e21_V_per_m2": 1.16, "asymmetry": 0.13, "Vzz_axis": "at 60° to its shortest bond (to Gd)", "isotope": "17O", "quadrupole_coupling_size_MHz": 0.719, "highest_NQR_line_MHz": 0.215}, "O4": {"Vzz_1e21_V_per_m2": 1.86, "asymmetry": 0.06, "Vzz_axis": "along c", "isotope": "17O", "quadrupole_coupling_size_MHz": 1.15, "highest_NQR_line_MHz": 0.345}}}, "ground_state": {"method": "r²SCAN", "program": "dft", "energy_above_hull_meV_per_atom": 0, "magnetic_order": "antiferromagnetic", "kind_of_order_is_decided_in_this_method": false}, "notes_on_the_results": {"notes": ["By Löwdin's projections, O1's p orbital along the axis of Vzz holds 1.65 electrons, and the two across it 1.64 each on average; O3's p orbital along the axis of Vzz holds 1.63 electrons, and the two across it 1.64 each on average; O4's p orbital along the axis of Vzz holds 1.65 electrons, and the two across it 1.66 each on average. These counts move charge from anions to cations, so they compare only between sites with like neighbours, and to about 0.03 electron. In our tests an imbalance of under 0.2 electron followed the gradient poorly.", "At Gd1, Gd2, Gd3, Gd4, Sn1 and Sn2, a coarser mesh of k-points may change the gradient by up to a quarter, or by 0.04 × 10²¹ V/m² where it is small.", "Where the asymmetry is near 1, Vzz's sign and axis say little.", "The remaining notes are on the crystal's structure and ground state.", "The magnetic order is undecided, since the lowest states are too close to rank with confidence."]}, "run_times": {"this_property": ["r²SCAN single point with electric field gradients, 2 runs (19 atoms, spin-polarised): 4.0 min (324 k-points) and 6.2 min (540 k-points) on 16 vCPUs (AMD EPYC).", "r²SCAN single point (19 atoms, 324 k-points, spin-polarised): 4.9 min on 16 vCPUs (AMD EPYC).", "Together these used 4.0 vCPU-hours."]}}